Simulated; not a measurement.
{"formula": "Cr5Mn6Al", "space_group": "Cmmm", "property": "magnetic ground state among collinear orders", "method": {"name": "r²SCAN", "program": "dft", "known_error": "On metals of V to Ni other than oxides and halides in our tests, it told rightly whether a magnet has a net moment or is an antiferromagnet in 82 of 96, made strong magnets' net moments 14% too large on average, and gave moments to 13 of 22 that have no magnetic order. Its competing phases and elements may have used any of our builds. Put on one zero, their energies agreed within 0.13 meV per atom in nine of ten, but about one magnetic run in fifty ended in another state."}, "notes": ["The moments are spins alone, and a site's is that within a sphere whose radius is about 0.4 of its atom's shortest bond.", "A label such as Cr1 counts that element's sites, in the structure's order.", "Moments that are too large can reverse the polarisation's sign, as they do in iron.", "r²SCAN puts the magnetic metals Cr, Fe and Co too low in energy beside many of their compounds, so one that has been made can seem unstable, most of all where that element is among its competing phases.", "In our tests r²SCAN made most magnetic metals' net moments too large, a few by over half. A weak moment can be several times too large, and even a large one may not be real.", "r²SCAN's large moments on Cr or Mn made several metals' volumes over 5% too large in our tests."], "caution": "Some of these results are doubtful; see the notes after them.", "values": {"magnetic_order": "ferrimagnetic", "kind_of_order_is_decided_in_this_method": true, "net_moment_μB_per_formula_unit": 7.29, "magnetisation_T": 0.5, "site_moments_μB": {"Cr1": -2.74, "Cr2": -2.87, "Cr3": -2.98, "Mn1": 3.68, "Mn2": 3.7}, "spin_polarisation_at_fermi_level_percent": -7, "list_of_orders": [{"order": "the ground state's order (spins opposed in all of the Cr2–Mn2 pairs at 2.60 Å, all of the Cr1–Mn1 pairs at 2.61 Å and all of the Cr3–Mn1 pairs at 2.65 Å)", "energy_meV_per_magnetic_atom": 0}, {"order": "spins opposed in half of the Cr2–Mn2 pairs at 2.60 Å, all of the Cr1–Mn1 pairs at 2.61 Å and all of the Cr3–Mn1 pairs at 2.65 Å", "energy_meV_per_magnetic_atom": 95}, {"order": "spins opposed in all of the Cr2–Mn2 pairs at 2.60 Å, none of the Cr1–Mn1 pairs at 2.61 Å and all of the Cr3–Mn1 pairs at 2.65 Å", "energy_meV_per_magnetic_atom": 102}]}, "structure": {"cell": {"a": 4.272, "b": 12.836, "c": 6.214}, "sites": [["Cr", "2a", 0, 0, 0], ["Cr", "4i", 0, 0.3324, 0], ["Cr", "4j", 0, 0.3363, 0.5], ["Mn", "4l", 0, 0.5, 0.2402], ["Mn", "8n", 0, 0.1693, 0.2477], ["Al", "2d", 0, 0, 0.5]], "relaxed_in": "r²SCAN", "starting_structure": "a calculated one from the Alexandria database"}, "ground_state": {"method": "r²SCAN", "program": "dft", "energy_above_hull_meV_per_atom": 18}, "notes_on_the_results": {"notes": ["By their coarse meshes of k-points, the list's energies can be several meV off.", "The polarisation is averaged over about 0.1 eV, and is negative since it favours the minority spin.", "Spins are opposed in all of the Cr2–Mn2 pairs at 2.60 Å and in all of the Cr1–Mn1 pairs at 2.61 Å.", "This is the lowest state found from 82 collinear starts. The list's distances and energies, per Cr or Mn atom, are from rougher runs with fewer k-points, on the structure relaxed from parallel spins. Some spins of a parallel start turned over by themselves, so there is no relaxed parallel state to compare with. The list leaves out further states, from +113 up."]}}